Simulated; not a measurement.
{"material": "amorphous SiO₂/largely crystalline HfO₂ with an oxide layer of 75% Ba and 25% La", "family": "dipole layers between amorphous silica and largely crystalline hafnia", "design": {"dopant": "Ba", "codopant": "La", "share": 25}, "added_cations_1e14_per_cm2": {"Ba": 5.44, "La": 1.81}, "method": "Learned potentials made this structure. NEP89 quenched the two films, and PET-MAD relaxed them, and then, with every mass set to 25 u, melted the middle of the stack at 5000 K, held it at 3200 K for 4.5 ps, cooled it to 1400 K in 9 ps and then to 100 K, and relaxed it. r²SCAN at 500 eV (PAW, Γ point, dipole correction) then relaxed it for up to 12 steps, towards 0.12 eV/Å. Atoms tagged 0 stayed where the potentials put them, and those tagged 2 moved as one body. The undoped stacks' and crystalline oxides' values were calculated beforehand in the DFT code, with the same PAW files. A threshold shift is the vacuum step of a blank, which is the same stack with a layer of HfO₂, less this stack's.", "check_against_measurements": "This method missed its check: for six elements, differences between mean shifts were 0.32 V off, where 0.25 was allowed and predicting no change gives 0.44. That supports a large change's direction, and not its size. The other quantities are unchecked. No measured shift was compared for Ba.", "limits": "There is no silicon channel, gate metal or fixed charge, and the layer was put at the interface by hand. The potentials have no explicit long-range electrostatics. PET-MAD's energies favour large dipoles more than r²SCAN's do, so it probably exaggerates differences between layers. The slab's free faces can set its gap. The melt's height is fixed by an assumed volume for each oxide, which the added thickness mostly repeats.", "note": "This is one small glass. Its step scatters from glass to glass by 0.6 to 1.2 V, depending on the layer, so only the mean of many is a prediction. A state's shares are as the DFT code divides it among the atoms, and another division would give other shares.", "zero_of_the_shifts": "The blank only adds HfO₂ to HfO₂, which should shift nothing, yet its vacuum step lies 0.26 ± 0.05 V from that of the stack with no layer, for an unknown cause. So the zero of these shifts is unsure by about that much, and those from the blank were mostly more negative than the measured ones.", "threshold_shift_of_all_cells_V": {"mean": -1.266, "standard_error": 0.076, "cells": 128, "mean_from_the_stack_with_no_layer": -1.001}, "r2SCAN": {"vacuum_step_hafnia_less_silica_eV": -0.946, "slab_gap_eV": 4.088, "highest_filled_state_shares": {"Si": 0.04, "O": 0.95, "Hf": 0.0, "Ba": 0.01, "La": 0.0}, "lowest_empty_state_shares": {"Si": 0.0, "O": 0.4, "Hf": 0.6, "Ba": 0.0, "La": 0.0}, "threshold_shift_V": -0.971, "largest_force_left_eV_per_angstrom": 0.422, "dopants": {"Ba": {"effective_coordination_number": 5.34, "oxygen_bond_angstrom": 2.658, "share_of_its_oxygens_on_Si": 0.67, "share_of_its_oxygens_on_Hf": 0.55}, "La": {"effective_coordination_number": 5.49, "oxygen_bond_angstrom": 2.425, "share_of_its_oxygens_on_Si": 0.33, "share_of_its_oxygens_on_Hf": 0.92}}, "Si_O_Si_bridges": 37, "oxygens_on_one_Si": 22, "O_O_bonds": 0}, "structure_from_the_learned_potentials": {"cell_angstrom": [10.5, 10.5, 29.0], "elements": "Si Si O O Si O Si O O O O O Si O O O Si O O O O Si O O Si O O O O O Si O O O O O O Si O O Si O O O Si O O O O O O Si O Si O O O Si O Si Si O Si Si Si Si Si O Si O Si O O O O Hf O Hf O O Hf O O Hf Hf Hf O Hf Hf O Hf O O O O O O O O Hf Hf O O O Hf Hf O Hf O O O O O Hf O O Hf Hf O O O Hf O O O O O Hf O O O Hf Hf O O O O Hf Hf Hf O O O O O Ba O La Ba La Ba O O O O Ba Ba O Ba O O", "tags": "11101100101010010100111100111001100011101110011100100000011110100000011022212222111112112111122221212221221222112112221111211121112221221121212111111111111111111", "positions_angstrom": [[1.212, 9.98, 13.631], [7.307, 6.599, 12.502], [9.479, 7.612, 9.768], [8.092, 8.083, 7.538], [0.15, 2.589, 8.9], [0.836, 9.377, 15.189], [3.524, 4.917, 7.563], [3.116, 3.634, 6.619], [3.404, 0.753, 10.569], [4.098, 6.416, 5.071], [4.56, 3.075, 11.107], [0.769, 2.7, 5.642], [3.527, 1.909, 11.675], [2.774, 8.664, 6.041], [2.64, 6.227, 7.204], [7.302, 1.513, 9.69], [5.498, 5.743, 5.704], [8.592, 7.474, 12.817], [1.29, 6.825, 5.116], [4.812, 10.078, 5.635], [1.945, 9.106, 9.855], [4.796, 3.456, 9.558], [6.139, 7.721, 12.11], [9.06, 1.495, 14.159], [6.309, 0.128, 5.83], [5.06, 5.32, 7.21], [4.588, 8.997, 10.319], [3.709, 6.882, 11.71], [3.57, 4.492, 9.122], [6.863, 2.955, 7.273], [2.055, 2.389, 6.598], [4.964, 2.184, 8.62], [1.189, 1.113, 13.727], [10.346, 6.828, 7.457], [1.585, 2.335, 8.157], [8.13, 5.674, 8.551], [0.447, 3.875, 9.982], [7.968, 8.328, 16.433], [6.843, 5.613, 13.69], [6.619, 6.899, 5.648], [0.936, 3.78, 11.553], [10.23, 1.351, 9.737], [5.772, 6.744, 9.748], [3.594, 10.123, 8.07], [2.75, 7.057, 5.81], [7.589, 5.61, 11.219], [6.221, 4.201, 9.637], [6.942, 1.033, 17.114], [6.418, 1.572, 5.07], [9.166, 7.465, 5.216], [6.39, 7.999, 16.642], [3.431, 10.082, 6.464], [10.021, 4.987, 5.705], [7.791, 7.989, 5.93], [2.642, 0.963, 6.1], [6.151, 4.342, 5.096], [6.517, 0.387, 7.415], [4.963, 7.557, 10.936], [4.25, 1.521, 13.056], [3.297, 9.879, 9.677], [10.469, 2.241, 13.846], [9.66, 3.036, 7.626], [6.958, 5.614, 9.701], [9.029, 7.041, 8.377], [10.364, 6.546, 5.846], [6.956, 3.012, 5.64], [6.589, 1.735, 8.3], [8.534, 3.008, 5.243], [9.867, 3.431, 6.051], [10.22, 3.136, 12.482], [0.37, 0.291, 18.796], [7.341, 9.453, 5.377], [5.939, 7.23, 23.924], [8.332, 8.978, 21.916], [3.132, 0.229, 23.871], [6.403, 3.027, 17.169], [5.61, 1.979, 22.112], [9.749, 0.226, 22.402], [5.939, 0.23, 23.924], [3.082, 8.98, 21.914], [8.511, 8.546, 19.716], [6.657, 9.231, 19.389], [9.65, 4.06, 20.269], [3.262, 2.133, 19.593], [0.511, 5.445, 19.727], [7.083, 8.978, 23.501], [9.892, 5.418, 18.089], [8.664, 0.978, 16.148], [4.497, 7.229, 22.397], [6.936, 3.446, 19.131], [2.863, 8.849, 19.786], [1.371, 9.483, 18.454], [4.672, 5.912, 18.048], [5.61, 5.478, 22.112], [3.081, 1.98, 21.914], [0.69, 0.226, 23.927], [3.081, 5.482, 21.915], [10.108, 0.774, 17.461], [8.38, 3.73, 23.876], [8.072, 5.012, 19.124], [1.835, 5.476, 23.502], [5.939, 3.73, 23.925], [0.36, 8.978, 22.114], [3.426, 10.488, 15.778], [7.084, 5.478, 23.502], [1.835, 1.977, 23.502], [7.298, 5.042, 17.189], [7.084, 1.978, 23.502], [0.689, 3.727, 23.93], [3.13, 3.729, 23.87], [3.835, 8.67, 18.05], [2.028, 6.916, 19.668], [8.331, 1.98, 21.917], [2.546, 8.985, 16.384], [3.404, 7.634, 15.2], [3.131, 7.23, 23.873], [9.747, 7.227, 22.402], [4.498, 3.73, 22.398], [2.084, 4.241, 19.254], [7.252, 6.799, 19.454], [4.385, 3.719, 20.346], [3.628, 5.472, 19.676], [0.359, 5.477, 22.115], [1.417, 1.405, 19.296], [0.636, 6.68, 14.335], [9.805, 7.112, 20.299], [0.359, 1.977, 22.117], [2.464, 6.493, 13.415], [4.412, 2.365, 18.006], [3.967, 0.232, 20.183], [0.691, 7.227, 23.927], [1.836, 8.976, 23.501], [9.747, 3.727, 22.403], [2.487, 9.184, 13.121], [8.38, 7.229, 23.876], [8.381, 0.228, 23.874], [8.8, 8.659, 17.765], [5.64, 7.737, 18.562], [4.499, 0.23, 22.399], [9.792, 8.113, 14.231], [5.61, 8.98, 22.111], [8.276, 9.515, 15.332], [8.331, 5.481, 21.917], [4.436, 7.398, 20.273], [5.499, 3.551, 15.5], [6.871, 1.141, 19.884], [3.436, 5.115, 14.276], [5.29, 5.832, 15.552], [3.074, 2.554, 15.386], [9.459, 4.871, 15.885], [1.45, 6.775, 9.821], [0.455, 3.228, 15.022], [10.362, 9.504, 12.859], [1.404, 5.252, 12.054], [8.324, 2.932, 16.278], [8.926, 10.057, 10.494], [4.851, 9.656, 13.802], [2.138, 2.72, 11.786], [6.769, 3.127, 12.607], [9.727, 10.351, 19.951], [8.687, 7.095, 15.667]]}, "structure_after_r2SCAN": {"cell_angstrom": [10.5, 10.5, 29.0], "elements": "Si Si O O Si O Si O O O O O Si O O O Si O O O O Si O O Si O O O O O Si O O O O O O Si O O Si O O O Si O O O O O O Si O Si O O O Si O Si Si O Si Si Si Si Si O Si O Si O O O O Hf O Hf O O Hf O O Hf Hf Hf O Hf Hf O Hf O O O O O O O O Hf Hf O O O Hf Hf O Hf O O O O O Hf O O Hf Hf O O O Hf O O O O O Hf O O O Hf Hf O O O O Hf Hf Hf O O O O O Ba O La Ba La Ba O O O O Ba Ba O Ba O O", "tags": "11101100101010010100111100111001100011101110011100100000011110100000011022212222111112112111122221212221221222112112221111211121112221221121212111111111111111111", "positions_angstrom": [[1.336, 9.842, 13.268], [7.281, 6.61, 12.462], [9.5, 7.568, 9.768], [8.092, 8.083, 7.538], [0.172, 2.697, 8.901], [0.809, 9.411, 14.837], [3.524, 4.917, 7.563], [3.116, 3.634, 6.619], [3.356, 0.809, 10.525], [4.098, 6.416, 5.071], [4.706, 2.996, 11.113], [0.769, 2.7, 5.642], [3.54, 1.942, 11.656], [2.774, 8.664, 6.041], [2.64, 6.227, 7.204], [7.328, 1.53, 9.686], [5.498, 5.743, 5.704], [8.418, 7.724, 12.592], [1.29, 6.825, 5.116], [4.812, 10.078, 5.635], [1.827, 9.235, 9.788], [4.799, 3.446, 9.572], [5.907, 7.533, 12.196], [9.01, 1.126, 13.429], [6.309, 0.128, 5.83], [5.06, 5.32, 7.21], [4.493, 8.996, 10.319], [3.565, 6.78, 11.46], [3.574, 4.467, 9.118], [6.863, 2.955, 7.273], [2.055, 2.389, 6.598], [4.986, 2.177, 8.622], [1.214, 0.978, 13.19], [10.346, 6.828, 7.457], [1.585, 2.335, 8.157], [8.13, 5.674, 8.551], [0.496, 4.044, 9.861], [7.939, 8.364, 16.169], [7.125, 5.586, 13.684], [6.619, 6.899, 5.648], [0.986, 3.9, 11.434], [10.16, 1.624, 9.917], [5.756, 6.818, 9.692], [3.594, 10.123, 8.07], [2.75, 7.057, 5.81], [7.571, 5.661, 11.15], [6.213, 4.243, 9.578], [7.111, 1.001, 16.783], [6.418, 1.572, 5.07], [9.166, 7.465, 5.216], [6.353, 8.034, 16.34], [3.431, 10.082, 6.464], [10.021, 4.987, 5.705], [7.791, 7.989, 5.93], [2.642, 0.963, 6.1], [6.151, 4.342, 5.096], [6.517, 0.387, 7.415], [4.86, 7.532, 10.896], [4.074, 1.437, 13.062], [3.234, 9.928, 9.673], [10.405, 1.955, 13.447], [9.66, 3.036, 7.626], [6.918, 5.676, 9.652], [9.029, 7.041, 8.377], [10.364, 6.546, 5.846], [6.956, 3.012, 5.64], [6.589, 1.735, 8.3], [8.534, 3.008, 5.243], [9.867, 3.431, 6.051], [10.282, 3.2, 12.357], [0.279, 0.2, 18.458], [7.341, 9.453, 5.377], [5.899, 7.051, 23.568], [8.291, 8.8, 21.561], [3.091, 0.05, 23.515], [6.348, 2.925, 16.79], [5.57, 1.8, 21.757], [9.708, 0.046, 22.046], [5.898, 0.051, 23.568], [3.042, 8.801, 21.558], [8.46, 8.389, 19.407], [6.608, 9.088, 19.127], [9.63, 3.909, 19.897], [3.249, 1.933, 19.265], [0.482, 5.269, 19.28], [7.042, 8.8, 23.145], [9.862, 5.212, 17.656], [8.737, 1.068, 15.642], [4.457, 7.05, 22.041], [6.931, 3.332, 18.746], [2.77, 8.689, 19.466], [1.266, 9.364, 18.114], [4.672, 5.808, 17.721], [5.57, 5.3, 21.756], [3.041, 1.801, 21.559], [0.649, 0.047, 23.571], [3.041, 5.303, 21.559], [9.999, 0.748, 17.158], [8.339, 3.551, 23.52], [8.073, 4.884, 18.765], [1.794, 5.297, 23.146], [5.898, 3.551, 23.57], [0.319, 8.799, 21.758], [3.273, 10.477, 15.616], [7.044, 5.299, 23.146], [1.794, 1.798, 23.146], [7.327, 4.868, 16.81], [7.043, 1.799, 23.146], [0.649, 3.548, 23.574], [3.089, 3.55, 23.514], [3.768, 8.575, 17.756], [1.977, 6.756, 19.302], [8.291, 1.801, 21.562], [2.433, 8.938, 16.176], [3.329, 7.586, 15.039], [3.091, 7.05, 23.517], [9.706, 7.048, 22.046], [4.458, 3.551, 22.042], [2.073, 4.099, 18.807], [7.22, 6.669, 19.035], [4.336, 3.559, 19.993], [3.594, 5.315, 19.316], [0.319, 5.298, 21.759], [1.38, 1.275, 18.941], [0.517, 6.675, 14.139], [9.744, 6.911, 19.927], [0.318, 1.798, 21.761], [2.393, 6.599, 13.264], [4.467, 2.087, 17.749], [3.91, 0.042, 19.868], [0.65, 7.048, 23.571], [1.795, 8.797, 23.145], [9.706, 3.548, 22.047], [2.658, 9.028, 12.943], [8.34, 7.05, 23.521], [8.34, 0.049, 23.519], [8.783, 8.646, 17.495], [5.58, 7.654, 18.247], [4.458, 0.052, 22.043], [9.752, 8.163, 13.987], [5.569, 8.801, 21.755], [8.271, 9.556, 15.072], [8.291, 5.302, 21.561], [4.378, 7.246, 19.932], [5.093, 3.594, 15.472], [6.851, 1.022, 19.482], [3.289, 5.127, 14.028], [5.171, 5.775, 15.248], [2.868, 2.518, 15.214], [9.184, 4.804, 15.366], [1.471, 6.837, 9.736], [0.041, 2.587, 14.943], [10.586, 9.22, 12.444], [1.278, 5.392, 11.928], [7.885, 2.865, 15.288], [9.178, 9.972, 10.369], [5.012, 9.763, 13.91], [2.235, 2.916, 11.65], [7.516, 2.905, 11.798], [9.69, 10.232, 19.648], [8.676, 7.13, 15.426]]}, "run_times": ["melt and quench of 2 cells with the learned potential PET-MAD, 64 runs (161 atoms): 2,527 to 5,559 s each on 4 vCPUs (AMD EPYC, Intel Xeon).", "r²SCAN relaxation, 128 runs (161 atoms): 138 to 1,475 s each on 16 vCPUs (AMD EPYC, Intel Xeon).", "HSE06 single point, 4 runs (161 atoms): 414 to 770 s each on 16 vCPUs (AMD EPYC, Intel Xeon)."]}